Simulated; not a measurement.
{"formula": "In3AsO7", "space_group": "C222_1", "property": "elastic stiffness", "method": {"name": "r²SCAN, from the stresses under small strains with the atoms relaxed, at 0 K", "program": "dft", "known_error": "In our tests of r²SCAN on semiconductors and insulators without moments, the bulk modulus was typically 6% from the measured one (167 crystals), and the shear modulus 4%, mostly too high (57)."}, "notes": ["The remaining notes are on the crystal's structure and ground state.", "The gap of an oxide of Zn, Cd, In or tetravalent Sn in r²SCAN is often half the real one."], "caution": "Some of these results are doubtful; see the notes after them.", "values": {"bulk_modulus_GPa": null, "shear_modulus_GPa": null, "young_modulus_GPa": null, "poisson_ratio": null, "elastically_stable": null, "elastic_constants_GPa": null, "density_g_per_cm3": 7.06}, "structure": {"cell": {"a": 7.125, "b": 9.996, "c": 7.019}, "sites": [["In", "4a", 0.0196, 0, 0], ["In", "8c", 0.2379, 0.2652, 0.7522], ["As", "4a", 0.5015, 0, 0], ["O", "4b", 0, 0.1286, 0.25], ["O", "4b", 0, 0.5493, 0.25], ["O", "4b", 0, 0.86, 0.25], ["O", "8c", 0.1825, 0.3738, 0.0256], ["O", "8c", 0.1903, 0.3768, 0.4775]], "relaxed_in": "r²SCAN", "starting_structure": "a calculated one from the Alexandria database"}, "ground_state": {"method": "r²SCAN", "program": "dft", "energy_above_hull_meV_per_atom": 25, "magnetic_order": "none"}, "notes_on_the_results": {"notes": ["A strain of about 1% moves atoms by up to 0.16 Å, too far for the stresses to be taken as linear in it, so there are no reliable elastic constants. The crystal is very soft along that motion, or unstable. Atoms of the site In1, counting that element's sites in the structure's order, move furthest, one of them roughly along a, under the strain ε₁ = −1%, ε₄ = −1.5% (x along a and y in the plane of a and b).", "A linear fit to the stresses all the same gives, in GPa, C₁₁ = 188, C₁₂ = 91.6, C₁₃ = 159, C₂₂ = 334, C₂₃ = 138, C₃₃ = 362, C₄₄ = 93.7, C₅₅ = 117, C₆₆ = −13.2 (atoms relaxed under strains of about 1%, x along a and y in the plane of a and b). By those the crystal would be mechanically unstable, but such a fit can't show that it is. These numbers may be far off, and don't count as results."]}, "run_times": {"this_property": ["r²SCAN relaxation in a fixed cell for the elastic constants, 6 runs (22 atoms, 72 k-points): from 59 s (6 steps) to 4.4 min (12 steps) on 4 vCPUs, summing to 11 min."]}}